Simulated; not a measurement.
{"formula": "AcMgIO6", "space_group": "P312", "property": "band gap", "method": {"name": "HSE06, without phonons or spin–orbit coupling, but for the values that name the coupling", "program": "dft", "known_error": "In our tests on crystals other than halides to which it gave 4 to 6 eV, HSE06 missed 14 measured band gaps by 0.4 eV on average, nearly always too narrow, and 28 edges of absorption by as much, either way."}, "notes": ["HSE06's band edges were sought on its k-mesh, at points where the ground state's bands lie at or near their edges, and where its own levels pointed to a narrower gap. So a place that symmetry doesn't fix is usually taken from those bands, and is only rough.", "The change that spin–orbit coupling makes to the gap is from HSE06 made self-consistent with it.", "Coordinates of k are in the reciprocal axes of the conventional cell."], "structure": {"cell": {"a": 5.261, "c": 5.324}, "sites": [["Mg", "1a", 0, 0, 0], ["Ac", "1d", "1/3", "2/3", 0.5], ["I", "1e", "2/3", "1/3", 0], ["O", "6l", 0.3608, 0.055, 0.7974]], "relaxed_in": "r²SCAN", "starting_structure": "a calculated one from the Alexandria database"}, "values": {"band_gap_eV": 4.56, "gap_type": "indirect", "valence_top_at": "near k = (0.24, 0, 0)", "conduction_bottom_at": "Γ", "least_direct_gap_eV": 4.69, "least_direct_gap_at": "Γ", "band_gap_with_spin_orbit_eV": 4.49, "least_direct_gap_with_spin_orbit_eV": 4.61}, "ground_state": {"method": "r²SCAN", "program": "dft", "energy_above_hull_meV_per_atom": 0, "band_gap_eV": 3.41, "band_gap_with_spin_orbit_eV": 3.35, "magnetic_order": "none"}, "run_times": {"this_property": ["HSE06 single point with band energies (9 atoms, 4×4×4 k-mesh, bands at 1 k-point): 19 s on 16 vCPUs (AMD EPYC).", "HSE06+SOC single point with band energies (9 atoms, 4×4×4 k-mesh, bands at 1 k-point): 3.3 min on 32 vCPUs (Intel Xeon).", "Together these used 1.8 vCPU-hours."]}}